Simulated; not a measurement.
{"formula": "PtS2", "space_group": "P-3m1", "property": "the cohesive energy", "method": {"name": "diffusion Monte Carlo on cohesion, starting from the crystal as relaxed in r²SCAN+rVV10", "program": "QMCPACK 4.4.0; Quantum ESPRESSO 7.5", "as_run": ["QMCPACK calculated the energy by diffusion Monte Carlo, with the nodes of LDA's orbitals, for the structure that r²SCAN+rVV10 relaxed, and moved no atom."], "by_quantity": ["cohesive energy: diffusion Monte Carlo"], "in_general": "Fixed-node diffusion Monte Carlo on LDA's orbitals with ccECP pseudopotentials, extrapolated from two supercells and two time steps, without vibrations or spin–orbit coupling. In our tests this set-up missed twelve simple crystals' measurements without zero-point energy (Goldzak et al., 2022) by 0.05 eV per atom on average and 0.12 at most. r²SCAN's average was 0.06. This set-up missed some compounds of Ti or later groups' metals by up to 0.8. Quantum ESPRESSO gives the crystal's orbitals and size corrections, and QMCPACK its energy. The free atoms are QMCPACK's on PySCF's orbitals, or PySCF's alone for H, Li, Be, Na and Mg. Our own scripts extrapolate the energies.", "caveats": ["In our tests, compounds of Nb, Mo, Rh, Pd, W and Pt were bound too weakly, by up to 1.5 eV for each such atom, so the cohesive energy of PtS₂ may be up to 0.50 eV per atom too low, beyond its error.", "Spin–orbit coupling, which is left out, lowers the free atoms by about 0.19 eV per atom, by measured or calculated levels, so the cohesive energy of PtS₂ is too high by up to about that much, here and in a functional alike.", "The error is that of the walks' statistics and of the extrapolation from two supercells to an endless crystal, with an allowance for the fixed nodes and the pseudopotentials. That allowance, 0.06 eV per atom, mostly cancels between two forms of one formula. But a run scatters by about 0.02, or about its statistical error where that is larger, and such scatter doesn't cancel."]}, "notes": ["QMCPACK calculated the energy by diffusion Monte Carlo, with the nodes of LDA's orbitals, for the structure that r²SCAN+rVV10 relaxed, and moved no atom.", "The error is that of the walks' statistics and of the extrapolation from two supercells to an endless crystal, with an allowance for the fixed nodes and the pseudopotentials. That allowance, 0.06 eV per atom, mostly cancels between two forms of one formula. But a run scatters by about 0.02, or about its statistical error where that is larger, and such scatter doesn't cancel. The statistical error is a chosen aim, which longer walks would lower."], "values": {"cohesive_energy_by_diffusion_Monte_Carlo_in_eV_per_atom": 4.1, "correction_by_diffusion_Monte_Carlo_to_the_cohesive_energy_in_eV_per_atom": null}, "structure": {"cell": {"a": 3.552, "c": 5.127}, "sites": [["Pt", "1a", 0, 0, 0], ["S", "2d", "1/3", "2/3", 0.2391]], "relaxed_in": "r²SCAN+rVV10", "starting_structure": "a measured one from the Crystallography Open Database"}, "notes_on_the_results": {"notes": ["Cohesive energy by diffusion Monte Carlo: 4.10 ± 0.09 eV per atom, from free atoms with the same pseudopotentials, without zero-point motion.", "r²SCAN+rVV10 itself gives 4.54 eV per atom. The difference, −0.44, doesn't count as a correction, since this set-up may have a larger error for such a compound.", "The walks were in supercells of 9 and 27 atoms at a time step of 0.025 Ha⁻¹, and in the smaller at 0.05 too. Their cohesive energies were first corrected in LDA, by −0.061 and +0.036 eV per atom for their k-points, and by −0.849 and −0.283 for their size, after Kwee, Zhang and Krakauer (2008). The extrapolation to an endless crystal then changes the larger's by +0.036, and that to no time step by −0.078. The walks' statistics alone give an error of 0.045. In our tests, compounds of Nb, Mo, Rh, Pd, W and Pt were bound too weakly, by up to 1.5 eV for each such atom, so the cohesive energy of PtS₂ may be up to 0.50 eV per atom too low, beyond its error. Spin–orbit coupling, which is left out, lowers the free atoms by about 0.19 eV per atom, by measured or calculated levels, so the cohesive energy of PtS₂ is too high by up to about that much, here and in a functional alike."], "on_the_method": {"uncertainty_of_the_calculation": {"cohesive energy": "0.09 eV per atom"}}}, "run_times": {"this_calculation": ["Quantum ESPRESSO, LDA ground states without and with the KZK finite-size correction (3 atoms, 144 k-points, 440 Ry cutoff): 87 s on 16 vCPUs (AMD EPYC)."]}}